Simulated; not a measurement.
{"formula": "CmFeAsO", "space_group": "P4/nmm", "property": "orbital make-up of the electronic states", "method": {"name": "r²SCAN, with Löwdin's projections of the states", "program": "our DFT code", "known_error": "In our tests on 61 crystals, our DFT code and VASP agreed within 0.05 eV on a centre and 1 point on a share nine times in ten, but another choice of orbitals often changes a share by 10 to 60% of itself, and typically moves a centre by 0.1 eV, or by 0.3 for an early metal's d and 0.7 for a metal's p."}, "notes": ["Our DFT code projects the states on free atoms' orbitals, made orthogonal by Löwdin's method, and our own script averages over energy, so counts and shares are approximate.", "A shell's centre is the mean energy of the middle 80% of its filled states, over all its element's atoms, and its marks are the means around their 10% and 90% points. Its count includes its share of the bonds, so a formally empty shell has one too.", "What a shell has below the lowest energy that is counted, as in the 2s bands of N, O and F, is left out, so its count can be short.", "Energies are from the valence-band top, and states are counted down to −12 eV, or −17 for As 4s. A shell may have gaps between its marks, so its centre is a mean and needn't be a level. Weight in a distant band can pull a mark far out, and the centre too.", "In reality the 5f states of Cm are much changed by spin–orbit coupling and by correlation, which are left out, so their figures are only a rough guide.", "The shares of the highest filled and the lowest empty state are means over any states that are degenerate with them. Those within 0.3 eV can differ, since a flatter band nearby can outweigh that state.", "The rest of the states lies in shells that aren't named, such as most elements' outer s, or in no orbital, as between the atoms. Most metals' empty p shells aren't projected on, so their neighbours' counts and shares take in part of that weight.", "The d shell of Cm is wide enough to take in part of the neighbours' states, so its weight in the filled states can be too high.", "The remaining notes are on the crystal's structure and ground state.", "Nearly all the compounds of Cm from which the hull is built are copies of like elements' compounds, so a missing competing phase is likelier than usual.", "In square sheets of Fe in tetrahedra, r²SCAN gives moments that are too large, and often a gap. Real crystals with such sheets are mostly metals, with smaller moments or, as in FeSe and LiFeAs, no magnetic order.", "r²SCAN can choose the wrong magnetic order, or give one to a crystal that really has none."], "caution": "The crystal's structure or ground state is in some doubt; see the notes after the results.", "structure": {"origin_choice": 2, "cell": {"a": 3.958, "c": 8.677}, "sites": [["Cm", "2c", 0.25, 0.25, 0.362], ["Fe", "2a", 0.75, 0.25, 0], ["As", "2c", 0.25, 0.25, 0.8366], ["O", "2b", 0.75, 0.25, 0.5]], "relaxed_in": "r²SCAN", "starting_structure": "a guess, made by putting other elements into another crystal's structure, with its cell estimated from like compounds, by learned potentials and a fit to DFT's volumes"}, "values": {"filled_shells": {"Cm 6d": {"electrons_per_atom": 1.5, "centre_eV": -4.59, "lower_mark_eV": -7.8, "upper_mark_eV": -1.9}, "Cm 5f": {"electrons_per_atom": 7.1, "centre_eV": -2.99, "lower_mark_eV": -4.3, "upper_mark_eV": -2.3}, "Fe 3d": {"electrons_per_atom": 6.7, "centre_eV": -3.03, "lower_mark_eV": -4.8, "upper_mark_eV": -0.8}, "As 4s": {"electrons_per_atom": 1.6, "centre_eV": -11.63, "lower_mark_eV": -12.3, "upper_mark_eV": -8.1}, "As 4p": {"electrons_per_atom": 4.0, "centre_eV": -3.52, "lower_mark_eV": -5.6, "upper_mark_eV": -1.3}, "O 2p": {"electrons_per_atom": 4.7, "centre_eV": -4.64, "lower_mark_eV": -5.8, "upper_mark_eV": -2.5}}, "shares_within_0.3_eV_of_the_valence_band_top_percent": {"Fe 3d": 54, "As 4p": 25, "Cm 6d": 6, "Cm 5f": 3, "O 2p": 2, "As 4s": 1, "the rest": 8}, "shares_within_0.3_eV_of_the_conduction_band_bottom_percent": {"Fe 3d": 66, "As 4p": 9, "Cm 6d": 9, "Cm 5f": 4, "O 2p": 2, "the rest": 10}, "shares_of_the_highest_filled_state_percent": {"Fe 3d": 45, "As 4p": 33, "Cm 6d": 5, "Cm 5f": 4, "O 2p": 2, "As 4s": 2, "the rest": 8}, "shares_of_the_lowest_empty_state_percent": {"Fe 3d": 84, "Cm 6d": 5, "Cm 5f": 3, "As 4p": 1, "O 2p": 1, "the rest": 6}}, "ground_state": {"method": "r²SCAN", "program": "our DFT code", "energy_above_hull_meV_per_atom": 0, "magnetic_order": "antiferromagnetic"}, "notes_on_the_results": {"notes": ["The remaining notes are on the crystal's structure and ground state.", "In its magnetic order, a distortion strains the crystal by up to 1.1%, which is averaged out in the structure that is given."]}, "run_times": {"this_property": ["Our DFT code, r²SCAN single point with density of states (16 atoms, 120 k-points, 700-point k-mesh for the density of states, spin-polarised): 3.1 min on 16 vCPUs (Intel Xeon)."]}}